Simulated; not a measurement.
{"fragment": "CoCl2", "formula": "CoCl2", "covered_by": "N(CH3)2*, 4 in the cell, or 3.4 a nm²", "face": "CoSi(100)", "about": "Part of a network of reactions for the thermal atomic layer deposition of CoSi on itself. The slab was cut from the crystal at rev-vdW-DF2's lattice (a = 4.419 Å), and is 7.5 Å thick, with its lowest 50% of atoms held and Co and Si outermost. In rev-vdW-DF2 it had the lowest surface energy, by only 1 to 3%, of 29 endings of 6 low-index faces that aren't polar, each in its smallest cell, at chemical potentials midway between those of the film's equilibria with its two neighbouring solids. In rev-vdW-DF2's tests of this slab with Cl, CO and an adatom, a finer k-mesh than the energies' moved an energy of adsorption by up to 0.008 eV (0.5%), a wider cell (where the site was the same) by 0.005 eV (0.3%), and more held layers by 0.01 eV (0.7%), where the percentages are of those energies' mean size. The clean slab has no moment in rev-vdW-DF2, but r²SCAN+rVV10 has a magnetic state that is 20 meV an atom lower, which isn't used.", "method": "Plane-wave PAW DFT in our DFT code. rev-vdW-DF2 made the structures and vibrations, from starts that learned potentials proposed, and r²SCAN+rVV10, optB88-vdW and RPBE are single points on those structures. optB88-vdW is close kin to rev-vdW-DF2, so their agreement shows little. RPBE has no dispersion, so it binds large fragments too weakly, to the slab and to each other. A star marks what is adsorbed. Energies are electronic, with no zero-point energy unless they say so. PET-MAD ran with D3 dispersion. The slab is Co48Si48, with its lowest 48 atoms held, in a cell of 1.17 nm² by 25 Å, with a dipole correction. Its k-mesh is 2×2 shifted for structures and 3×3 for energies, which are extrapolated from a Gaussian smearing of 0.2 eV. Each energy had a search for lower electronic states. rev-vdW-DF2's also tested for a magnet, and the other methods have spin only where it found one. In a bond or a structure the slab's atoms are marked (s) and the layer's (l), and z is from the slab's highest atom under the layer alone. Atoms count as bonded within 1.22 times the sum of their covalent radii plus 0.1 Å, and hollows of different stacking aren't told apart. Wavenumbers are with the slab held still, so by the reduced mass the stretch of a bond to one of its atoms is too low, by up to about half where that atom is much the lighter. The layer is held still too, so the stretch of a heavy atom's bond to one of its light atoms can be several times too low. The layer's copies are spectators, and whatever the equation names is added to them. Every structure has that same count, which stay whole on the slab but are arranged anew, and its energy is taken against the layer alone, as its own search arranged it, which needn't be the lowest way. What is added can squeeze the spectators into the rest of a small cell, which can cost more than on a wide face at this coverage. Only a metal atom that is added, bare or in a complex, may bond to spectators, and not if one of its ligands is their like. Any other bond to one counts as another species, and so as another step. Whether such a layer would form, or last at a process's temperature, isn't tested here.", "the_layer_alone_in_rev-vdW-DF2": {"copies_by_their_bonds": {"N to 1 Co and 1 Si": 4}}, "known_errors": ["Against 9 binding energies of H, O and small molecules on Ru, Rh and Ir, derived from measurements, the mean absolute error was 0.33 eV (29% of the mean size) in rev-vdW-DF2, 0.49 (43%) in r²SCAN+rVV10, 0.33 (29%) in optB88-vdW and 0.29 (25%) in RPBE. In rev-vdW-DF2, all of them were too strong. RPBE's error is mostly that of NH₃ and two alkanes, which it binds too weakly or not at all. In rev-vdW-DF2, 7 differences between them of over 0.2 eV (0.61 on average) were 25% off, and 100% had the right sign. So rev-vdW-DF2 missed our pass mark (0.2 eV and 25%, with differences under 50% off and 85% right in sign). Trends between faces are barely tested. No measured case had a halogen, a precursor or a large ligand, or was on Mo or a compound.", "In all 26 whole reactions that were checked against tabulated enthalpies (of metal halides, carbonyls and RuO₄), all four methods put the way from the gaseous precursor to the film too far uphill, by a mean 1.6 to 1.9 eV a molecule (47% to 57% of the mean size). Their spread doesn't show this error, and how it's shared among the steps is unknown.", "That check is of clean faces. Among spectators only two values were checked, water's binding among O on Ru and CO's barrier to burning among O on Rh (with 0.44 of a layer, against the measured 0.5), and the mean absolute error was 0.18 eV (20% of the mean size) in rev-vdW-DF2, 0.33 (37%) in r²SCAN+rVV10, 0.18 (21%) in optB88-vdW and 0.27 (30%) in RPBE. These are too few for a pass.", "A lower arrangement may exist. A fragment that is no step's reactant has seldom had such a start.", "Of 161 random states and tops on covered faces, a search twice as long from another seed found one lower by over 0.1 eV for 29 (18%), by 1.12 eV at most, and only a higher one for 25. It found one for 1 of the 2 that had none.", "In 14 random cases with no spin in the narrower cells, VASP's r²SCAN+rVV10 gave the saddles' heights over their two ends within 0.008 eV of this program's on average (1.0% of their mean size), and 0.04 eV at worst."], "search": "The learned potential PET-MAD relaxed 56 starts, and then 32 changes to the lowest. The starts brought the free molecule down onto the layer or into a hole in it, or took its poses from the clean face, so a lower form may lie behind a barrier. Some were set aside, as it broke up (3 starts). Another learned potential relaxed the lowest again. DFT relaxed 4 of the proposed structures.", "reaction": "CoCl2(g) → CoCl2*", "its_energy_eV": {"covered": {"rev-vdW-DF2": -3.38, "r²SCAN+rVV10": -2.91, "optB88-vdW": -3.28, "RPBE": -1.51, "range": "1.87 eV, 68% of their mean size (0.47 eV without RPBE)", "signs": "agree"}, "clean": {"rev-vdW-DF2": -3.98, "r²SCAN+rVV10": -3.44, "optB88-vdW": -3.85, "RPBE": -2.61}}, "rise_from_the_clean_face_eV": {"rev-vdW-DF2": 0.6, "r²SCAN+rVV10": 0.53, "optB88-vdW": 0.57, "RPBE": 1.1, "range": "0.57 eV, 81% of their mean size (0.07 eV without RPBE)", "signs": "agree"}, "entrance": "PET-MAD pressed the molecule through the layer onto the slab and lifted it off in several ways, and DFT relaxed only the highest point of the lowest one or two, with the height of its centre held and springs that keep its bonds from stretching far, which can raise it. A point whose layer then moved by over 0.8 Å is passed over, so the easiest way in may be lower. It lay 5.5 Å from the slab, and at -0.80 eV against the free molecule in rev-vdW-DF2. So no clear barrier over the gas was seen, but the potential may hide one further in. The layer moved by up to 0.3 Å in that relaxation, so a point further in may lie higher.", "in_rev-vdW-DF2": {"bonded": "Co to 3 Co and 2 Si; Cl to 1 Co (×2)", "bonded_on_the_clean_face": "Co to 3 Co and 2 Si; Cl to 1 Co (×2)", "bonds_to_the_slab_Å": {"Co1–Si(s)": [2.17, 2.24], "Co1–Co(s)": [2.54, 2.62, 2.67], "Cl2–Co(s)": [2.23], "Cl3–Co(s)": [2.35]}, "own_bonds_Å": {"Co1–Cl2": 2.31, "Co1–Cl3": 2.2}, "bader_charge_e": -1.05, "bader_charges_e": {"Co1": 0.02, "Cl2": -0.54, "Cl3": -0.54}, "work_function_eV": {"the_layer_alone": 3.45, "with_it": 3.96}, "moment_of_the_cell_μB": 1.04, "wavenumbers_cm-1": "79 106 147 162 181 208 233 274 315", "to_the_nearest_spectators_Å": ["Co1–H(l) 2.37", "Cl2–H(l) 2.49", "Cl3–H(l) 2.55"], "structure_Å": "Co1 0.00 0.00 1.01; Cl2 -0.85 -1.83 2.13; Cl3 1.68 0.72 2.23; Co(s) -1.64 0.24 -1.02; Si(s) 0.55 -0.73 -0.96; Si(s) -0.06 1.95 -0.08; Co(s) -0.99 -2.23 -0.07; Co(s) 2.15 0.79 -0.07; H(l) -2.01 0.70 2.03; H(l) 0.74 -3.49 3.08; H(l) 4.08 1.41 1.70"}, "notes_on_the_results": {"doubts": ["CoCl2* has a moment, but r²SCAN+rVV10 would make the whole slab a magnet. So that method ran without spin, and its energy includes rev-vdW-DF2's change with spin, of -0.02 eV."]}, "run_times": ["a search for a fragment's layers with the learned potential PET-MAD (168 atoms): 3,840 s on 16 vCPUs (AMD EPYC).", "anneals by molecular dynamics, and relaxations with a learned potential, and not DFT (132 atoms): 106 s on one shared H100.", "relaxations with a learned potential, and not DFT, 2 runs (132 to 135 atoms): 1 to 2 s each on one shared H100.", "rev-vdW-DF2 relaxation of a slab in our DFT code, 8 runs (132 to 135 atoms): 97 to 717 s each on 16 vCPUs (AMD EPYC, Intel Xeon).", "rev-vdW-DF2 single point on a slab in our DFT code, with a search for lower electronic states, 6 runs (132 to 135 atoms): 35 to 907 s each on 16 vCPUs (AMD EPYC, Intel Xeon).", "a search for a fragment's poses with the learned potential PET-MAD (99 atoms): 795 s on 16 vCPUs (AMD EPYC).", "a search for a fragment's poses among spectators with the learned potential PET-MAD (135 atoms): 2,723 s on 16 vCPUs (Intel Xeon).", "r²SCAN+rVV10 single point on a slab in our DFT code, with a search for lower electronic states, 4 runs (132 to 135 atoms): 137 to 1,497 s each on 16 vCPUs (AMD EPYC, Intel Xeon).", "optB88-vdW single point on a slab in our DFT code, with a search for lower electronic states, 2 runs (132 atoms): 78 to 113 s each on 16 vCPUs (AMD EPYC, Intel Xeon).", "RPBE single point on a slab in our DFT code, with a search for lower electronic states, 2 runs (132 atoms): 57 s each on 16 vCPUs (AMD EPYC).", "rev-vdW-DF2 single point on a slab in our DFT code, with a search for lower electronic states, 2 runs (135 atoms): 237 to 1,218 s each on 32 vCPUs (AMD EPYC, Intel Xeon).", "rev-vdW-DF2 force constants of an adsorbate by finite differences in our DFT code (135 atoms): 880 s on 16 vCPUs (Intel Xeon).", "optB88-vdW single point on a slab in our DFT code, with a search for lower electronic states, 2 runs (135 atoms): 396 to 2,492 s each on 32 vCPUs (AMD EPYC, Intel Xeon).", "RPBE single point on a slab in our DFT code, with a search for lower electronic states, 2 runs (135 atoms): 1,076 to 1,708 s each on 32 vCPUs (AMD EPYC, Intel Xeon).", "rev-vdW-DF2 relaxation with a molecule's height held in our DFT code, with the learned potential PET-MAD choosing the steps, 2 runs (135 atoms): 1,746 to 2,839 s each on 16 vCPUs (AMD EPYC)."]}